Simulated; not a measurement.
{"formula": "CoRh4Ir4", "space_group": "I4/mmm", "property": "plasma frequency and Fermi velocity", "method": {"name": "r²SCAN", "program": "The DFT code and BoltzTraP2 26.3.1", "known_error": "In our tests on 28 metals, its plasma frequencies missed the measured ones by 13% in the median and were mostly too high, most of all in the magnets Fe and FeSn, at 1.7 and 2.6 times the measured."}, "notes": ["BoltzTraP2 interpolated the bands from 3822 irreducible k-points. The sums over the Fermi surface are at 300 K, without spin–orbit coupling. The plasma frequency is Drude's, unscreened. All electrons are taken to have one mean free path λ, which isn't calculated. Correlations that make electrons heavier are left out.", "These are the figures of the magnetic order that is given, and can change much with that order.", "The remaining notes are on the crystal's structure and ground state.", "r²SCAN puts the magnetic metals Cr, Fe and Co too low in energy beside many of their compounds, so one that has been made can seem unstable, most of all where that element is among its competing phases.", "r²SCAN can give a metal moments that are too large, or that the real one lacks, and can choose the wrong order."], "structure": {"cell": {"a": 8.054, "c": 3.791}, "sites": [["Co", "2a", 0, 0, 0], ["Rh", "8i", 0.3291, 0, 0], ["Ir", "8h", 0.3346, 0.3346, 0]], "relaxed_in": "r²SCAN", "starting_structure": "a calculated one from the Alexandria database"}, "values": {"plasma_frequency_eV": 4.25, "rms_fermi_velocity_1e5_m_per_s": 2.96, "resistivity_times_mean_free_path_1e-16_ohm_m2": 8.8, "lowest_plasma_frequency_eV": 4.03, "highest_plasma_frequency_eV": 4.65, "resistivity_times_mean_free_path_along_best_axis_1e-16_ohm_m2": 7.24, "resistivity_times_mean_free_path_along_worst_axis_1e-16_ohm_m2": 9.86}, "ground_state": {"method": "r²SCAN", "program": "dft", "energy_above_hull_meV_per_atom": 24, "magnetic_order": "antiferromagnetic"}, "notes_on_the_results": {"notes": ["The plasma frequency is 4.03 eV in the ab plane and 4.65 along c, with a root mean square of 4.25. On their own k-mesh, these sums have 1.08 states per eV and atom at the Fermi level.", "The resistivity times λ is 9.86 × 10⁻¹⁶ Ω m² in the ab plane and 7.24 along c, with a harmonic mean of 8.80."]}, "run_times": {"this_property": ["r²SCAN single point with band energies, 33 runs (18 atoms, 350 k-points, spin-polarised): from 31 s (bands at 42 k-points) to 81 s (bands at 294 k-points) on 16 vCPUs (AMD EPYC), summing to 32 min.", "BoltzTraP2, band interpolation and Boltzmann transport, 5 runs (18 atoms, 36 bands): from 8 s (42 irreducible k-points) to 36 s (1,422 irreducible k-points) on 4 vCPUs (AMD EPYC), summing to 75 s.", "BoltzTraP2, band interpolation and Boltzmann transport (18 atoms, 36 bands, 3,822 irreducible k-points): 2.8 min on 32 vCPUs (AMD EPYC).", "Together these used 10 vCPU-hours."]}}